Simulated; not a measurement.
{"formula": "RbCuZrSe3", "space_group": "Cmcm", "property": "each d shell's own U and V, and the gap and moments with them", "method": {"name": "linear response for U and V in r²SCAN, starting from the crystal as relaxed in r²SCAN+rVV10", "program": "dft", "settings": {"element": "Zr"}, "run_in": "r²SCAN+U+V", "as_run": ["The DFT code calculated U and V by linear response in r²SCAN, without spin and with no atom moved, and repeated that until they were self-consistent."], "by_quantity": ["band gap: r²SCAN with its own U and V"], "in_general": "U, the repulsion within a d shell, and V, that with the ligands' p shells, come from their occupations' response to shifted levels, self-consistently in r²SCAN, on the ground state's structure and magnetic order. A U belongs to its functional and orbitals, here the 2+ ions'. Gaps missed measured ones by 0.4 eV on average in chlorides, bromides and chalcogenides, and 1 in oxides. MnF₂'s is over 3 eV too narrow. The DFT code calculates the states, their responses and each U and V. Our own scripts take means, gaps and orbitals' shares from its outputs, and the middle of any V that it gives only as a range.", "caveats": ["U and V are calculated, but the orbitals on which they act were chosen here partly for giving gaps nearer to some measured ones, perhaps including this crystal's."]}, "notes": ["The DFT code calculated U and V by linear response in r²SCAN, without spin and with no atom moved, and repeated that until they were self-consistent.", "The d shell is full on Cu, which gets no U, since a full shell barely responds."], "structure": {"cell": {"a": 3.891, "b": 15.067, "c": 10.187}, "sites": [["Rb", "4c", 0, 0.2543, 0.25], ["Cu", "4c", 0, 0.5346, 0.25], ["Zr", "4a", 0, 0, 0], ["Se", "4c", 0, 0.9374, 0.25], ["Se", "8f", 0, 0.3791, 0.5518]], "relaxed_in": "r²SCAN+rVV10", "starting_structure": "a calculated one from the Alexandria database"}, "values": {"mean_U_by_linear_response_in_r²SCAN_in_eV": 3.09, "mean_V_to_the_ligands_by_linear_response_in_r²SCAN_in_eV": 0.37, "band_gap_by_r²SCAN+U+V_in_eV": 1.1, "band_gap_by_r²SCAN+U_with_its_own_U_and_no_V_in_eV": 1.02, "largest_moment_of_an_atom_by_r²SCAN+U+V_in_μB": 0}, "notes_on_the_results": {"notes": ["U: Zr 3.09 eV. V: Zr–Se 0.35 to 0.39 eV at 2.72 Å.", "Raising the d levels of one Zr atom drives electrons out of its shell at 0.531 per eV with the potential held, and at 0.209 once the other electrons have responded. U is roughly the difference of those two rates' reciprocals.", "Occupations of the natural d orbitals, out of 1: Zr, 2.21 electrons, 0.34, 0.32, 0.19, 0.14, 0.11 of each spin.", "Band gap: U and V give 1.10 eV, the same U alone gives 1.02 eV, and plain r²SCAN gives 0.48 eV.", "Within 0.3 eV of the k-mesh's band edges, the valence band is 65% Se p and 34% Cu d, and the conduction band 83% Zr d and 5% Se p. Here d is counted on the 2+ ions' orbitals."]}, "run_times": {"this_calculation": ["r²SCAN+U+V self-consistent Hubbard parameters by DFPT with ground states and bands (12 atoms, 10 k-points, 10-point q-mesh): 6.3 min on 16 vCPUs (AMD EPYC)."]}}